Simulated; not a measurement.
{"formula": "La2RhPt3Sb4", "space_group": "P-4m2", "property": "orbital make-up of the electronic states", "method": {"name": "r²SCAN, with Löwdin's projections of the states", "program": "our DFT code", "known_error": "In our tests on 61 crystals, our DFT code and VASP agreed within 0.05 eV on a centre and 1 point on a share nine times in ten, but another choice of orbitals often changes a share by 10 to 60% of itself, and typically moves a centre by 0.1 eV, or by 0.3 for an early metal's d and 0.7 for a metal's p."}, "notes": ["Our DFT code projects the states on free atoms' orbitals, made orthogonal by Löwdin's method, and our own script averages over energy, so counts and shares are approximate.", "A shell's centre is the mean energy of the middle 80% of its filled states, over all its element's atoms, and its marks are the means around their 10% and 90% points. Its count includes its share of the bonds, so a formally empty shell has one too.", "Energies are from the Fermi level, and states are counted down to −12 eV, or −17 for La 5d, Sb 5s and Sb 5p. A shell may have gaps between its marks, so its centre is a mean and needn't be a level. Weight in a distant band can pull a mark far out, and the centre too.", "Densities of states are of both spins, and are converged to about 5%, except beside narrow peaks and in dips. Those at the Fermi level are averaged over about 0.1 eV, so beside a steep edge they take in its tail.", "The rest of the states lies in shells that aren't named, such as most elements' outer s, or in no orbital, as between the atoms. Most metals' empty p shells aren't projected on, so their neighbours' counts and shares take in part of that weight.", "The d shell of La is wide enough to take in part of the neighbours' states, so its weight in the filled states and at the Fermi level can be too high.", "The f shell of La is empty in the free atom, so its count is mixed in from other states, and its weight in the filled states and at the Fermi level depends much on the projection.", "These states are calculated without spin–orbit coupling, which would split Pt 5d and Sb 5p."], "structure": {"cell": {"a": 4.663, "c": 10.468}, "sites": [["La", "2g", 0, 0.5, 0.2377], ["Rh", "1a", 0, 0, 0], ["Pt", "1b", 0.5, 0.5, 0], ["Pt", "2g", 0, 0.5, 0.6251], ["Sb", "1c", 0.5, 0.5, 0.5], ["Sb", "1d", 0, 0, 0.5], ["Sb", "2g", 0, 0.5, 0.8747]], "relaxed_in": "r²SCAN", "starting_structure": "a calculated one from the Alexandria database"}, "values": {"filled_shells": {"La 5d": {"electrons_per_atom": 2.1, "centre_eV": -2.6, "lower_mark_eV": -7.9, "upper_mark_eV": -0.3}, "La 4f": {"electrons_per_atom": 0.2, "centre_eV": -1.8, "lower_mark_eV": -5.0, "upper_mark_eV": -0.2}, "Rh 4d": {"electrons_per_atom": 8.5, "centre_eV": -2.17, "lower_mark_eV": -4.1, "upper_mark_eV": -0.5}, "Pt 5d": {"electrons_per_atom": 9.1, "centre_eV": -3.9, "lower_mark_eV": -5.6, "upper_mark_eV": -1.9}, "Sb 5s": {"electrons_per_atom": 1.6, "centre_eV": -10.12, "lower_mark_eV": -11.8, "upper_mark_eV": -3.6}, "Sb 5p": {"electrons_per_atom": 3.3, "centre_eV": -4.08, "lower_mark_eV": -6.5, "upper_mark_eV": -0.9}}, "states_at_the_fermi_level_per_eV_per_atom": 0.4, "mean_states_per_eV_per_atom_in_ranges_from_the_fermi_level": {"−1.5 to 0 eV": 0.56, "−0.3 to 0 eV": 0.59, "0 to 0.3 eV": 0.33, "0 to 1.5 eV": 0.42}, "shares_at_the_fermi_level_percent": {"Sb 5p": 26, "La 5d": 23, "Rh 4d": 19, "Pt 5d": 16, "Sb 5s": 5, "La 4f": 4, "the rest": 8}, "states_at_the_fermi_level_per_eV_per_atom_of_its_element": {"La 5d": 0.45, "La 4f": 0.08, "Rh 4d": 0.74, "Pt 5d": 0.22, "Sb 5s": 0.046, "Sb 5p": 0.26}}, "ground_state": {"method": "r²SCAN", "program": "our DFT code", "energy_above_hull_meV_per_atom": 49, "magnetic_order": "none"}, "notes_on_the_results": {"notes": ["Within 1.5 eV of the Fermi level the density of states, per eV and atom and averaged over about 0.1 eV, is highest (0.92) at the upper end of that range. Within 1.5 eV of the Fermi level it is lowest (0.33) at +0.20 eV."]}, "run_times": {"this_property": ["Our DFT code, r²SCAN single point with density of states (10 atoms, 256 k-points, 1,372-point k-mesh for the density of states): 42 s on 16 vCPUs (AMD EPYC)."]}}